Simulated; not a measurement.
{"formula": "Tl3La3HfS8", "space_group": "R-3m", "property": "effective masses", "method": {"name": "r²SCAN+rVV10 without spin–orbit coupling or phonons, as the bare bands' conductivity masses, averaged over each edge's carriers at 300 K", "program": "The DFT code and BoltzTraP2 26.3.1", "known_error": "In our tests against HSE06 with spin–orbit coupling, r²SCAN's mean masses were 8% off for the electrons of 12 semiconductors and 13% off for the holes of nine, which were mostly too light."}, "notes": ["A carrier's mass is the harmonic mean over directions.", "The distance to the next band is the least at one k-point, among the states within 0.1 eV of the edge.", "Spin–orbit coupling on its heavy atoms can change the masses markedly.", "Coordinates of k are in the reciprocal axes of the conventional cell.", "The remaining notes are on the crystal's structure and ground state.", "The gap in r²SCAN+rVV10 is typically 20 to 30% too narrow, by our tests."], "values": {"electron_mass_mₑ": 0.72, "electron_masses_by_direction_mₑ": {"in the ab plane": 0.51, "along c": 3.5}, "electron_density_of_states_mass_mₑ": 0.87, "effective_density_of_conduction_states_at_300_K_per_cm3": 2e+19, "conduction_bottom_at": "zone-boundary point k = (0, 0, 1.5)", "distance_to_the_next_conduction_band_eV": 0.61, "hole_mass_mₑ": 0.54, "hole_masses_by_direction_mₑ": {"in the ab plane": 0.92, "along c": 0.3}, "hole_density_of_states_mass_mₑ": 0.6, "effective_density_of_valence_states_at_300_K_per_cm3": 1.2e+19, "valence_top_at": "zone-boundary point k = (0, 0, 1.5)", "distance_to_the_next_valence_band_eV": 0.29}, "structure": {"cell": {"a": 8.256, "c": 22.275}, "sites": [["Tl", "9d", 0.5, 0, 0.5], ["La", "9e", 0.5, 0, 0], ["Hf", "3a", 0, 0, 0], ["S", "6c", 0, 0, 0.2633], ["S", "18h", 0.15, 0.85, 0.0649]], "relaxed_in": "r²SCAN+rVV10", "starting_structure": "a calculated one from the Alexandria database"}, "ground_state": {"method": "r²SCAN+rVV10", "program": "dft", "energy_above_hull_meV_per_atom": 63, "magnetic_order": "none"}, "run_times": {"this_property": ["r²SCAN+rVV10 single point with band energies, 6 runs (15 atoms, 25 k-points): from 10 s (bands at 19 k-points) to 58 s (bands at 320 k-points) on 16 vCPUs, summing to 2.9 min.", "BoltzTraP2, band interpolation and Boltzmann transport (15 atoms, 4 bands, 275 irreducible k-points): 6 s on 4 vCPUs (Intel Xeon).", "Together these used 46 vCPU-minutes."]}}